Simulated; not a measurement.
{"formula": "RhGeTe3", "space_group": "R-3", "property": "point defect", "of": {"defect": "O on Te's site"}, "method": {"name": "r²SCAN+rVV10 supercell at one k-point, searched from several starting structures in PBEsol, corrected for its size, and set against HSE06's band edges", "program": "VASP 6.6.1, with our DFT code for the band edges and the permittivity, and pydefect 0.10.1 for the correction"}, "notes": ["Charges from +2 to −2 were calculated, in a supercell of 50 atoms whose images lie 10.3 Å apart. There, at one mean-value k-point, away from Γ, VASP relaxed 17 defect structures with PBEsol, and then, with r²SCAN+rVV10, the best at each charge that the defect held. A relaxation stops, often at its first step in the second functional, once it is predicted to gain under 4 meV more in the first or 8 meV in the second, and that gain is counted. One that runs out of steps may have up to 50 meV left. The size correction (after Kumagai and Oba) uses a static permittivity of 12 to 21 by axis.", "O₂ is taken as no richer than at 1000 K and 1 bar, and all else is at 0 K.", "An electron that might trap itself beside it wasn't sought. Only the nearest neighbours are listed, so longer bonds may be left out.", "The remaining notes are on the crystal's structure and ground state.", "With spin–orbit coupling a gap in r²SCAN+rVV10 is usually too narrow, so it needn't be nearer the real one than the gap without."], "caution": "The crystal's structure or ground state is in some doubt; see the notes after the results.", "values": {"host_band_gap_eV": 0.6, "stable_charges": [0, -1], "transition_levels": [{"charges": "0/-1", "above_valence_band_eV": 0.41, "below_conduction_band_eV": 0.19}], "formation_energy_with_fermi_level_at_valence_band_top_eV": {"0": 2.98, "-1": 3.38, "-2": 4.11}, "formation_energy_with_fermi_level_in_mid_gap_eV": 2.98, "growth_for_these_energies": {"favours_the_defect": "most", "chemical_potentials_from_elements_at_0_K_eV": {"O": -2.79, "Te": 0.0}, "in_equilibrium_with": ["the phases into which the crystal would decompose, in its place", "solid GeTe from Alexandria", "solid Rh₃Te₈ from the Materials Project", "solid Rh₂Ge₃Te₃ from our own calculations", "solid GeO₂ from the Materials Project"]}, "unpaired_electrons": {"0": 0, "-1": 1}, "capture_of_a_carrier": {"charge_before": -1, "captures": "hole", "zero_phonon_line_eV": 0.41, "relaxation_energy_eV": 0.08, "mean_phonon_energy_meV": null, "huang_rhys_factor": null, "classical_barrier_to_nonradiative_capture_eV": null, "emission_peak_if_radiative_eV": 0.33, "emission_width_at_300_K_eV": 0.15}}, "structure": {"cell": {"a": 6.815, "c": 19.986}, "sites": [["Rh", "6c", 0, 0, 0.1652], ["Ge", "6c", 0, 0, 0.4403], ["Te", "18f", 0.0042, 0.3801, 0.4192]], "relaxed_in": "r²SCAN+rVV10", "starting_structure": "a calculated one from the Alexandria database"}, "ground_state": {"method": "r²SCAN+rVV10", "program": "our DFT code", "energy_above_hull_meV_per_atom": 26, "magnetic_order": "none"}, "notes_on_the_results": {"notes": ["Aligned by the mean electrostatic potential, HSE06's valence-band top lies 0.14 eV below r²SCAN+rVV10's, and its conduction-band bottom 0.16 eV above r²SCAN+rVV10's, whose gap is 0.30 eV with the supercell's settings. These values leave out spin–orbit coupling, which narrows the ground state's gap by 0.20 eV. Unless it is said below, a deep level stays put while those edges move, so its depth changes by that edge's shift.", "At a charge of 0, it has 1 Ge at 1.81 Å and 2 Rh at 2.33 Å, where Te had 1 Ge at 2.61 Å and 2 Rh at 2.68 Å, and lies 0.8 Å off the site, and 2 Ge atoms have moved 0.8 to 1.0 Å off their sites. At a charge of −1, with one unpaired electron and 59% of the atoms' spin on two Te, one O and one Ge, it has 1 Ge at 1.83 Å and 2 Rh at 2.24 Å, where Te had 1 Ge at 2.61 Å and 2 Rh at 2.68 Å, and lies 0.7 Å off the site, and one Ge atom has moved 1.1 Å towards the defect's site.", "These energies put the crystal 26 meV per atom above its competing phases of other formulas, which is within the functional's error, so it is taken as level with them, which narrows the chemical potentials' range or fixes them.", "At a charge of −1 the defect can capture a hole from the valence-band top, which frees 0.41 eV. The atoms then rearrange, by 18.4 amu^½ Å in mass-weighted distance, and give 0.08 eV to phonons, so the emission peaks at 0.33 eV. An atom moves by 1.5 Å or more, so that distance is too long if a like site lies nearer. They relax too little within the cell for the phonons' energy to be told from noise, but by a classical estimate the band is 0.15 eV wide at half its height at 300 K. As it came, that energy is 33 meV, for a Huang–Rhys factor of 2.4, which is only for information. The two states' parabolas cross 0.33 eV up, which is the classical barrier to capture without light. Any error in HSE06's gap passes into these energies. One pair of parabolas doesn't describe so long a move, so the phonons' energy, the Huang–Rhys factor and the barrier can't be trusted. With so little relaxation the barrier can't be told from noise either. In our tests in GaN, this method's emission peaks were 0.15 to 0.9 eV too low.", "The remaining notes are on the crystal's structure and ground state.", "In r²SCAN+rVV10, a gap as narrow as this crystal's is often half the real one, or less."], "on_the_method": {"known_error": "This sort of defect wasn't checked systematically, but donors' levels deeper than 0.1 eV were 0.4 eV from measured ones on average, and anion vacancies' 0.6 eV; formation energies were 0.5 eV off for Schottky and Frenkel pairs, nearly all in halides, and a like calculation of neutral oxygen vacancies was 0.8 eV off."}}, "run_times": {"this_property": ["Our DFT code, r²SCAN single point, 2 runs (10 atoms): 9 s (50 k-points) and 17 s (196 k-points) on 4 vCPUs (AMD EPYC).", "Our DFT code, r²SCAN single point with band energies (10 atoms, 98 k-points, bands at 91 k-points): 9 s on 16 vCPUs (AMD EPYC).", "Our DFT code, r²SCAN single point with band energies, 4 runs (10 atoms, 98 k-points): from 13 s (bands at 15 k-points) to 21 s (bands at 45 k-points) on 4 vCPUs (AMD EPYC), summing to 65 s.", "Our DFT code, HSE06 single point with band energies (10 atoms, 4×4×4 k-mesh, bands at 3 k-points): 2.5 min on 16 vCPUs (Intel Xeon).", "Our DFT code, HSE06 single point (10 atoms, 4×4×4 k-mesh): 84 s on 16 vCPUs (Intel Xeon).", "Our DFT code, r²SCAN single point with band energies (10 atoms, 81 k-points, bands at 4 k-points): 15 s on 4 vCPUs (Intel Xeon).", "Our DFT code, r²SCAN DFPT Γ-point phonons, permittivity and Born charges with their ground state (10 atoms, 196 k-points, further k-points of its own for the field's response): 5.4 min on 16 vCPUs (Intel Xeon).", "pydefect, finite-size charge corrections, 17 runs: 2 s each on 4 vCPUs (AMD EPYC), summing to 34 s.", "Its runs, timed or not, include those on the perfect crystal, and any on an element, but not those behind its hull of competing phases."]}}